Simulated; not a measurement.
{"formula": "BaCaSiS4", "space_group": "P2_1/m", "property": "Seebeck coefficient against doping and temperature", "of": {"carriers": "electrons"}, "method": {"name": "Boltzmann equation at a constant relaxation time, on HSE06's bands with spin–orbit coupling, as our own script fitted them to its levels and r²SCAN's", "program": "The DFT code and BoltzTraP2 26.3.1", "known_error": "In our only tests with gaps over 1 eV in r²SCAN, on three oxides and TiCoSb, whose gaps reach 2.2 eV, it fell short of all 14 measured coefficients, typically by a third."}, "notes": ["BoltzTraP2 interpolated the bands from 338 k-points that symmetry leaves distinct, and misses further points near the edges by about 1 meV.", "Each mass is that of one parabolic band with as many electrons and the same conductivity or Seebeck coefficient.", "The values without an axis are for grains of all orientations side by side. In so low a symmetry the axes are the conductivity's principal ones, which are found anew at each doping and temperature.", "While one sign of carrier conducts, the coefficient depends on how the relaxation time changes with energy, and not on its length. The second set of values has scattering in proportion to the density of states, which in doped crystals missed measurements by more, nearly always falling short, and sometimes had the wrong sign.", "The highest power factor is sought among the dopings of 10¹⁷ to 10²¹ per cm³ that give the coefficient the carriers' own sign, and leave the Fermi level within 0.5 eV of the gap.", "Doping only moves the Fermi level in the static crystal's bands, which is crude at 10²¹ per cm³. Phonon drag and polarons are left out, and whether the crystal can be so doped or so heated isn't calculated.", "The remaining notes are on the crystal's structure and ground state.", "The gap in r²SCAN+rVV10 is typically 20 to 30% too narrow, by our tests."], "values": {"net_doping_per_cm3": [1e+18, 1e+19, 1e+20, 1e+21], "seebeck_coefficient_microvolt_per_K": {"300 K": [-466, -271, -103, -27], "600 K": [-557, -360, -175, -53], "900 K": [-612, -415, -224, -76]}, "seebeck_coefficient_with_scattering_by_density_of_states_microvolt_per_K": {"300 K": [-418, -226, -71, -16], "600 K": [-506, -310, -130, -30], "900 K": [-558, -361, -174, -42]}, "seebeck_coefficient_by_axis_microvolt_per_K": {"best conducting": {"300 K": [-466, -271, -104, -27], "600 K": [-557, -360, -176, -52], "900 K": [-612, -415, -224, -73]}, "second": {"300 K": [-477, -282, -112, -31], "600 K": [-571, -374, -187, -58], "900 K": [-627, -430, -238, -81]}, "third": {"300 K": [-455, -260, -90, -20], "600 K": [-538, -340, -155, -47], "900 K": [-590, -392, -202, -72]}}, "conductivity_over_relaxation_time_1e18_per_ohm_m_s": {"300 K": [0.038, 0.38, 3.7, 34], "600 K": [0.037, 0.37, 3.7, 33], "900 K": [0.036, 0.36, 3.6, 33]}, "conductivity_over_relaxation_time_by_axis_1e18_per_ohm_m_s": {"best conducting": {"300 K": [0.059, 0.59, 5.9, 53], "600 K": [0.058, 0.58, 5.8, 53], "900 K": [0.057, 0.57, 5.7, 51]}, "second": {"300 K": [0.027, 0.27, 3.0, 34], "600 K": [0.029, 0.29, 3.1, 34], "900 K": [0.031, 0.31, 3.1, 33]}, "third": {"300 K": [0.027, 0.27, 2.4, 14], "600 K": [0.024, 0.23, 2.1, 14], "900 K": [0.021, 0.21, 1.9, 14]}}, "fermi_level_above_the_conduction_band_bottom_eV": {"300 K": [-0.08, -0.01, 0.09, 0.41], "600 K": [-0.21, -0.08, 0.07, 0.4], "900 K": [-0.36, -0.17, 0.03, 0.39]}, "conductivity_mass_in_electron_masses": {"300 K": [0.75, 0.75, 0.76, 0.83], "600 K": [0.76, 0.76, 0.77, 0.84], "900 K": [0.78, 0.78, 0.79, 0.86]}, "seebeck_mass_in_electron_masses": {"300 K": [0.81, 0.81, 0.81, 0.91], "600 K": [0.82, 0.82, 0.83, 0.9], "900 K": [0.84, 0.84, 0.85, 0.87]}, "highest_power_factor_over_relaxation_time_1e10_W_per_m_K2_s": {"300 K": 4.1, "600 K": 12, "900 K": 22}, "doping_at_that_power_factor_per_cm3": {"300 K": 7e+19, "600 K": 2e+20, "900 K": 4e+20}, "seebeck_coefficient_at_that_power_factor_microvolt_per_K": {"300 K": -129, "600 K": -122, "900 K": -129}, "gap_of_these_bands_eV": 3.62}, "structure": {"cell": {"a": 6.485, "b": 6.642, "c": 8.358, "beta": 108.11}, "sites": [["Ba", "2e", 0.2291, 0.25, 0.43], ["Ca", "2e", 0.2722, 0.25, 0.9484], ["Si", "2e", 0.7169, 0.25, 0.8149], ["S", "2e", 0.9057, 0.25, 0.6468], ["S", "2e", 0.909, 0.25, 0.0683], ["S", "4f", 0.4973, 0.5001, 0.2345]], "relaxed_in": "r²SCAN+rVV10", "starting_structure": "a calculated one from the Alexandria database"}, "ground_state": {"method": "r²SCAN+rVV10", "program": "dft", "energy_above_hull_meV_per_atom": 0, "magnetic_order": "none"}, "notes_on_the_results": {"notes": ["The bands are r²SCAN's, corrected by a fit to HSE06's own levels at 38 k-points. Near the edges the fit misses a point that is left out of it by about 1 meV, on average.", "The bands have a gap of 3.62 eV, against a gap of 3.03 eV in r²SCAN with spin–orbit coupling.", "Within 0.3 eV of their bottom, the conduction bands have minima at the zone-boundary point k = (0.5, 0, 0) (one valley). Here k is in the reciprocal axes of the conventional cell. Valleys with a barrier of under 15 meV between them count as one."]}, "run_times": {"this_property": ["r²SCAN single point (14 atoms, 30 k-points): 15 s on 4 vCPUs (AMD EPYC).", "r²SCAN single point (14 atoms, 120 k-points): 11 s on 16 vCPUs (AMD EPYC).", "r²SCAN single point with band energies (14 atoms, 30 k-points, bands at 76 k-points): 10 s on 16 vCPUs (AMD EPYC).", "r²SCAN single point with band energies (14 atoms, 30 k-points, bands at 21 k-points): 15 s on 4 vCPUs (AMD EPYC).", "r²SCAN+SOC single point with band energies, 6 runs (14 atoms, 30 k-points): from 13 s (bands at 39 k-points) to 2.4 min (bands at 140 k-points) on 16 vCPUs, summing to 5.5 min.", "Gaussian-process model of a hybrid's correction to the bands, 3 runs: 2 s each on 4 vCPUs (AMD EPYC), summing to 6 s.", "HSE06+SOC single point with band energies, 2 runs (14 atoms, 18 k-points, light settings): 58 s (bands at 12 k-points) and 3.9 min (bands at 18 k-points) on 16 vCPUs.", "BoltzTraP2, band interpolation and Boltzmann transport (14 atoms, 13 bands, 338 irreducible k-points): 6 s on 4 vCPUs (AMD EPYC).", "BoltzTraP2, band interpolation and search for valleys (14 atoms, 13 bands, 338 irreducible k-points): 2 s on 4 vCPUs (AMD EPYC).", "Together these used 2.9 vCPU-hours."]}}